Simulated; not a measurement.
{"fragment": "Al(MeCp)Cl", "formula": "AlC6H7Cl", "abbreviations": {"MeCp": "methylcyclopentadienyl, C6H7"}, "face": "Al₃Sc(111)", "about": "Part of a network of reactions for the thermal atomic layer deposition of Al3Sc on itself. The slab was cut from the crystal at rev-vdW-DF2's lattice (a = 4.094 Å), and is 7.3 Å thick, with its lowest 50% of atoms held and Al and Sc outermost. In rev-vdW-DF2 it had the lowest surface energy of 9 endings of 5 low-index faces that aren't polar, each in its smallest cell, at chemical potentials midway between those of the film's equilibria with its two neighbouring solids. In rev-vdW-DF2's tests of this slab with Cl, CO and an adatom, a finer k-mesh than the energies' moved an energy of adsorption by up to 0.03 eV (2.3%), a wider cell (where the site was the same) by 0.04 eV (2.8%), and more held layers by 0.11 eV (7.6%), where the percentages are of those energies' mean size.", "method": "Plane-wave PAW DFT. rev-vdW-DF2 made the structures and vibrations, from starts that learned potentials proposed, and r²SCAN+rVV10, optB88-vdW and RPBE are single points on those structures. optB88-vdW is close kin to rev-vdW-DF2, so their agreement shows little, and RPBE has no dispersion, so it binds large fragments too weakly. A star marks what is adsorbed. Each fragment is alone in its cell on a clean face, where a film that grows is crowded and rough. Energies are electronic, with no zero-point energy unless they say so. The slab is Al48Sc16, with its lowest 32 atoms held, in a cell of 1.16 nm² by 25 Å, with a dipole correction. Its k-mesh is 2×2 shifted for structures and 3×3 shifted for energies, which are extrapolated from a Gaussian smearing of 0.2 eV. Each energy had a search for lower electronic states. rev-vdW-DF2's also tested for a magnet, and the other methods have spin only where it found one. Free molecules and solids were relaxed in rev-vdW-DF2 too, in cells and meshes of their own, and each method has one cutoff for them and the slab. Atoms count as bonded within 1.22 times the sum of their covalent radii plus 0.1 Å, and hollows of different stacking aren't told apart. Wavenumbers are with the slab held still, so by the reduced mass the stretch of a bond to one of its atoms is too low, by up to about half where that atom is much the lighter.", "search": "The learned potential PET-MAD relaxed 112 starts, which were made by docking it at random sites. It then tried 96 changes to the lowest. Another learned potential relaxed 144 more starts. DFT relaxed 5 of the proposed structures.", "known_errors": ["Against 9 binding energies of H, O and small molecules on Ru, Rh and Ir, derived from measurements, the mean absolute error was 0.33 eV (29% of the mean size) in rev-vdW-DF2, 0.49 (43%) in r²SCAN+rVV10, 0.33 (29%) in optB88-vdW and 0.29 (25%) in RPBE. In rev-vdW-DF2, all of them were too strong. RPBE's error is mostly that of NH₃ and two alkanes, which it binds too weakly or not at all. In rev-vdW-DF2, 7 differences between them of over 0.2 eV (0.61 on average) were 25% off, and 100% had the right sign. So rev-vdW-DF2 missed our pass mark (0.2 eV and 25%, with differences under 50% off and 85% right in sign). Trends between faces are barely tested. No measured case had a halogen, a precursor or a large ligand, or was on Mo or a compound.", "In all 26 whole reactions that were checked against tabulated enthalpies (of metal halides, carbonyls and RuO₄), all four methods put the way from the gaseous precursor to the film too far uphill, by a mean 1.6 to 1.9 eV a molecule (47% to 57% of the mean size). Their spread doesn't show this error, and how it's shared among the steps is unknown.", "A random 75 early fragments were searched again, about three times as hard and from another seed. In rev-vdW-DF2 that found a state over 0.1 eV lower (3% of a mean formation energy) in 6 of them, by at most 0.8 eV. The larger ones among them had had about 50 to 65 starts on PET-MAD, where later ones have 112."], "first_starts_that_became_something_else_on_PET-MAD": {"Al(MeCp)* + Cl*": 27, "AlCl* + (MeCp)*": 8}, "formation_energy_eV": {"reaction": "Al(solid) + 6 CH4(g) + HCl(g) → Al(MeCp)Cl* + 9 H2(g)", "rev-vdW-DF2": 3.79, "r²SCAN+rVV10": 4.55, "optB88-vdW": 3.55, "RPBE": 5.75, "range": "2.20 eV, 50% of their mean size (1.00 eV without RPBE)", "signs": "agree"}, "in_rev-vdW-DF2": {"bonded": "Al to 2 Al and 1 Sc; C to 1 Sc; Cl to 1 Sc", "bonds_to_the_slab_Å": {"Al1–Al(s)": [2.57, 2.67], "Al1–Sc(s)": [2.98], "C7–Sc(s)": [2.79], "Cl15–Sc(s)": [2.68]}, "own_bonds_Å": {"C2–C6": 1.49, "C6–C7": 1.45, "C7–C9": 1.39, "Al1–C11": 2.05, "C9–C11": 1.46, "C6–C13": 1.38, "C11–C13": 1.47, "Al1–Cl15": 2.27}, "bader_charge_e": -0.66, "bader_charges_e": {"Al1": 0.93, "C2": 0.03, "C6": -0.02, "C7": -0.17, "C9": -0.1, "C11": -0.55, "C13": -0.1, "Cl15": -0.83}, "work_function_eV": {"clean": 4.43, "with_it": 4.16}, "d_band_centre_of_the_bonded_atoms_when_clean_eV": 1.95, "largest_move_of_a_slab_atom_Å": 0.27, "wavenumbers_cm-1": "46 52 66 68 77 95 112 129 152 188 193 272 330 342 421 594 616 649 718 760 788 815 859 914 956 982 1001 1013 1040 1197 1209 1270 1348 1361 1401 1417 1431 1525 2905 2959 3002 3015 3019 3120 3122", "poses_and_their_eV_above_it_on_the_structures_mesh": [["Al to 2 Al and 1 Sc; C to 1 Sc; Cl to 1 Sc", 0.0], ["Al to 2 Al and 1 Sc; Cl to 1 Sc", 0.01]], "structure_Å": "Al1 0.00 0.00 1.92; C2 2.90 -3.37 3.56; H3 2.08 -3.94 4.01; H4 3.19 -3.86 2.61; H5 3.78 -3.44 4.22; C6 2.52 -1.94 3.36; C7 3.35 -0.91 2.78; H8 4.40 -1.05 2.48; C9 2.69 0.31 2.85; H10 3.12 1.29 2.63; C11 1.37 0.09 3.44; H12 0.96 0.84 4.12; C13 1.34 -1.34 3.78; H14 0.52 -1.85 4.27; Cl15 -1.96 -0.83 2.71; Sc(s) -2.11 -0.95 0.04; Al(s) 0.79 -1.13 -0.25; Al(s) -0.72 1.65 -0.05; Sc(s) 3.62 -0.95 0.00"}, "run_times": ["a search for a fragment's poses with the learned potential PET-MAD (79 atoms): 998 s on 16 vCPUs (AMD EPYC).", "relaxations with a learned potential, and not DFT (79 atoms): 34 s on one shared H100.", "rev-vdW-DF2 relaxation of a slab, 6 runs (64 to 79 atoms): 17 to 265 s each on 16 vCPUs (AMD EPYC).", "rev-vdW-DF2 single point on a slab, with a search for lower electronic states, 4 runs (64 to 79 atoms): 14 to 279 s each on 16 vCPUs (AMD EPYC).", "r²SCAN+rVV10 single point on a slab, with a search for lower electronic states, 2 runs (64 to 79 atoms): 59 to 99 s each on 16 vCPUs (AMD EPYC).", "optB88-vdW single point on a slab, with a search for lower electronic states, 2 runs (64 to 79 atoms): 23 to 44 s each on 16 vCPUs (AMD EPYC).", "RPBE single point on a slab, with a search for lower electronic states, 2 runs (64 to 79 atoms): 12 to 43 s each on 16 vCPUs (AMD EPYC).", "rev-vdW-DF2 force constants of an adsorbate by finite differences in the DFT code, 3 runs (79 atoms): 341 to 446 s each on 16 vCPUs (AMD EPYC)."]}